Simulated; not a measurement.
{"formula": "Cu2WTe4", "space_group": "P-42m", "property": "band gap", "method": {"name": "HSE06, without phonons or spin–orbit coupling, but for the values that name the coupling", "program": "dft", "known_error": "In our tests on nine compounds of Cu with an early transition metal, HSE06 was usually too wide, by 0.3 eV on average, and in two such oxides of Ag it was within 0.25."}, "notes": ["The change that spin–orbit coupling makes to the gap is from HSE06 made self-consistent with it."], "structure": {"cell": {"a": 5.734, "c": 6.03}, "sites": [["Cu", "2e", 0.5, 0, 0], ["W", "1a", 0, 0, 0], ["Te", "4n", 0.2499, 0.2499, 0.2611]], "relaxed_in": "r²SCAN+rVV10", "starting_structure": "a guess, made by putting other elements into another crystal's structure, and relaxing or resizing it with learned potentials"}, "values": {"band_gap_eV": 0.83, "gap_type": "indirect", "valence_top_at": "A", "conduction_bottom_at": "X", "least_direct_gap_eV": 1.24, "least_direct_gap_at": "M", "band_gap_with_spin_orbit_eV": 0.71, "least_direct_gap_with_spin_orbit_eV": 1.27}, "ground_state": {"method": "r²SCAN+rVV10", "program": "dft", "energy_above_hull_meV_per_atom": 45, "band_gap_eV": 0.48, "band_gap_with_spin_orbit_eV": 0.39, "magnetic_order": "none"}, "notes_on_the_results": {"notes": ["The remaining notes are on the crystal's structure and ground state.", "Another structure of this formula, one built by analogy with a form of Cu₂WSe₄, in space group I-42m, lies 10 meV per atom below the crystal."]}, "run_times": {"this_property": ["HSE06 single point with band energies (7 atoms, 5×5×5 k-mesh, bands at 5 k-points): 26 s on 16 vCPUs (AMD EPYC).", "HSE06 single point (7 atoms, 5×5×5 k-mesh): 21 s on 16 vCPUs (AMD EPYC).", "HSE06 single point with band energies (7 atoms, 3×3×3 k-mesh, bands at 5 k-points): 27 s on 16 vCPUs (Intel Xeon).", "HSE06+SOC single point with band energies (7 atoms, 3×3×3 k-mesh, bands at 5 k-points): 5.4 min on 16 vCPUs (Intel Xeon).", "Together these used 1.8 vCPU-hours."]}}